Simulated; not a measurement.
{"formula": "CaYCuTe2S", "space_group": "Cmcm", "property": "orbital make-up of the electronic states", "method": {"name": "r²SCAN, with Löwdin's projections of the states", "program": "our DFT code", "known_error": "In our tests on 61 crystals, our DFT code and VASP agreed within 0.05 eV on a centre and 1 point on a share nine times in ten, but another choice of orbitals often changes a share by 10 to 60% of itself, and typically moves a centre by 0.1 eV, or by 0.3 for an early metal's d and 0.7 for a metal's p."}, "notes": ["Our DFT code projects the states on free atoms' orbitals, made orthogonal by Löwdin's method, and our own script averages over energy, so counts and shares are approximate.", "A shell's centre is the mean energy of the middle 80% of its filled states, over all its element's atoms, and its marks are the means around their 10% and 90% points. Its count includes its share of the bonds, so a formally empty shell has one too.", "Energies are from the valence-band top, and states are counted down to −12 eV, or −17 for Y 4d, Te 5s, Te 5p and S 3p. A shell may have gaps between its marks, so its centre is a mean and needn't be a level. Weight in a distant band can pull a mark far out, and the centre too.", "The shares of the highest filled and the lowest empty state are means over any states that are degenerate with them. Those within 0.3 eV can differ, since a flatter band nearby can outweigh that state.", "The rest of the states lies in shells that aren't named, such as most elements' outer s, or in no orbital, as between the atoms. Most metals' empty p shells aren't projected on, so their neighbours' counts and shares take in part of that weight.", "The empty d shell of Ca is projected on for the shares, and not for the counts.", "The d shells of Ca and Y are wide enough to take in part of the neighbours' states, so their weight in the filled states can be too high.", "These states are calculated without spin–orbit coupling, which would split Te 5p.", "The remaining notes are on the crystal's structure and ground state.", "r²SCAN puts Cu's and Ag's filled d levels too high, so such a compound's gap is typically 0.6 to 1.1 eV too narrow, and can close.", "With spin–orbit coupling a gap in r²SCAN is usually too narrow, so it needn't be nearer the real one than the gap without."], "values": {"filled_shells": {"Y 4d": {"electrons_per_atom": 2.0, "centre_eV": null, "lower_mark_eV": null, "upper_mark_eV": -1.0}, "Cu 3d": {"electrons_per_atom": 9.8, "centre_eV": -2.29, "lower_mark_eV": -3.7, "upper_mark_eV": -1.1}, "Te 5s": {"electrons_per_atom": 1.8, "centre_eV": -11.0, "lower_mark_eV": -11.5, "upper_mark_eV": -8.7}, "Te 5p": {"electrons_per_atom": 4.9, "centre_eV": -2.51, "lower_mark_eV": -4.3, "upper_mark_eV": -0.8}, "S 3p": {"electrons_per_atom": 5.0, "centre_eV": -3.81, "lower_mark_eV": -5.2, "upper_mark_eV": -1.4}}, "shares_within_0.3_eV_of_the_valence_band_top_percent": {"Te 5p": 62, "Cu 3d": 19, "S 3p": 12, "Y 4d": 4, "Ca 3d": 1, "the rest": 3}, "shares_within_0.3_eV_of_the_conduction_band_bottom_percent": {"Y 4d": 59, "Ca 3d": 18, "Te 5p": 6, "Cu 3d": 4, "S 3p": 3, "the rest": 9}, "shares_of_the_highest_filled_state_percent": {"Te 5p": 64, "Cu 3d": 17, "S 3p": 14, "the rest": 5}, "shares_of_the_lowest_empty_state_percent": {"Y 4d": 59, "Ca 3d": 19, "Cu 3d": 6, "S 3p": 4, "Te 5p": 4, "the rest": 8}}, "structure": {"cell": {"a": 4.145, "b": 13.995, "c": 10.439}, "sites": [["Ca", "4c", 0, 0.28, 0.25], ["Y", "4a", 0, 0, 0], ["Cu", "4c", 0, 0.518, 0.25], ["Te", "8f", 0, 0.3506, 0.5695], ["S", "4c", 0, 0.9287, 0.25]], "relaxed_in": "r²SCAN", "starting_structure": "a calculated one from the Open Quantum Materials Database"}, "ground_state": {"method": "r²SCAN", "program": "our DFT code", "energy_above_hull_meV_per_atom": 67, "magnetic_order": "none"}, "notes_on_the_results": {"notes": ["Part of Y 4d lies far down, among the s bands, which pull its lower mark down to −10.1 eV, and can pull its centre too, which comes out at −3.43 eV, so neither is given as a value."]}, "run_times": {"this_property": ["Our DFT code, r²SCAN single point with density of states, 2 runs (12 atoms, 192 k-points, 1,176-point k-mesh for the density of states): 44 to 48 s each on 16 vCPUs (AMD EPYC).", "Of these, the runs added for the analysis of the shells (methods run: r²SCAN) used 13 vCPU-minutes.", "Of these, the runs added for the analysis of the band edges (methods run: r²SCAN) used 12 vCPU-minutes.", "A calculation may also rest on runs that weren't added for it."]}}